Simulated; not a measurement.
{"formula": "Ba2CaSeO6", "space_group": "Fm-3m", "property": "band gap", "method": {"name": "HSE06, without phonons or spin–orbit coupling, but for the values that name the coupling", "program": "dft"}, "structure": {"cell": {"a": 8.203}, "sites": [["Ba", "8c", 0.25, 0.25, 0.25], ["Ca", "4a", 0, 0, 0], ["Se", "4b", 0.5, 0.5, 0.5], ["O", "24e", 0.2785, 0, 0]], "relaxed_in": "r²SCAN", "starting_structure": "a calculated one from the Materials Project"}, "values": {"band_gap_eV": 4.26, "gap_type": "direct", "valence_top_at": "Γ", "conduction_bottom_at": "Γ", "least_direct_gap_eV": 4.26, "band_gap_with_spin_orbit_eV": 4.26}, "ground_state": {"method": "r²SCAN", "program": "dft", "energy_above_hull_meV_per_atom": 0, "band_gap_eV": 3.07, "magnetic_order": "none"}, "notes_on_the_results": {"notes": ["Spin–orbit coupling doesn't change the gap in r²SCAN on this structure, and so is taken not to change HSE06's."], "on_the_method": {"known_error": "In our tests on crystals other than halides to which it gave 4 to 6 eV, HSE06 missed 14 measured band gaps by 0.4 eV on average, nearly always too narrow, and 28 edges of absorption by as much, either way."}}, "run_times": {"this_property": ["HSE06 single point with band energies (10 atoms, 4×4×4 k-mesh, bands at 1 k-point): 10 s on 16 vCPUs (AMD EPYC).", "r²SCAN+SOC single point with band energies (10 atoms, 4×4×4 k-mesh, with a search for the band edges): 38 s on 16 vCPUs (AMD EPYC).", "Together these used 13 vCPU-minutes.", "Of these, the runs added for a study of the band edges with spin–orbit coupling used 10 vCPU-minutes."]}}